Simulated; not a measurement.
{"formula": "La3Au4Zn4", "space_group": "Immm", "property": "electric field gradients and quadrupole couplings", "method": {"name": "r²SCAN", "program": "dft", "known_error": "These runs use's own PAW data, which differ from the ground state's."}, "notes": ["The gradients are for atoms at rest. Vzz is the tensor's principal value of largest size. A coupling is the size of eQVzz/h, for the isotope's tabulated quadrupole moment Q (Stone, IAEA, INDC(NDS)-0833, 2021). A site's number counts its element's sites in the structure's order.", "Spin–orbit coupling is left out, which can move the gradients at and beside Au. In our tests it moved some heavy elements' by next to nothing, and Bi's in Bi₂Se₃ by over half."], "caution": "Some of these results are doubtful; see the notes after them.", "structure": {"cell": {"a": 4.405, "b": 7.321, "c": 14.788}, "sites": [["La", "2a", 0, 0, 0], ["La", "4j", 0.5, 0, 0.3672], ["Au", "4h", 0, 0.197, 0.5], ["Au", "4i", 0, 0, 0.2158], ["Zn", "8l", 0, 0.314, 0.3294]], "relaxed_in": "r²SCAN", "starting_structure": "a calculated one from the Alexandria database"}, "values": {"sites": {"La1": {"Vzz_1e21_V_per_m2": 1.49, "asymmetry": 0.2, "isotope": "139La", "quadrupole_coupling_size_MHz": 7.4, "highest_NQR_line_MHz": 1.58}, "La2": {"Vzz_1e21_V_per_m2": -8.96, "asymmetry": 0.28, "isotope": "139La", "quadrupole_coupling_size_MHz": 44.7, "highest_NQR_line_MHz": 9.49}, "Au1": {"Vzz_1e21_V_per_m2": -32.6, "asymmetry": 0.73, "Vzz_axis": "along c", "isotope": "197Au", "quadrupole_coupling_size_MHz": 431, "highest_NQR_line_MHz": 234}, "Au2": {"Vzz_1e21_V_per_m2": 26.4, "asymmetry": 0.36, "Vzz_axis": "along c", "isotope": "197Au", "quadrupole_coupling_size_MHz": 350, "highest_NQR_line_MHz": 179}, "Zn": {"Vzz_1e21_V_per_m2": -3.17, "asymmetry": 0.86, "isotope": "67Zn", "quadrupole_coupling_size_MHz": 9.35, "highest_NQR_line_MHz": 2.53}}}, "ground_state": {"method": "r²SCAN", "program": "dft", "energy_above_hull_meV_per_atom": 4, "magnetic_order": "none"}, "notes_on_the_results": {"notes": ["By Löwdin's projections in the DFT code, Au1's d orbitals hold 9.62 electrons, and dxy + dx²−y² − (dxz + dyz)/2 − dz² is −0.02, with z along the axis of Vzz; Au2's d orbitals hold 9.67 electrons, and dxy + dx²−y² − (dxz + dyz)/2 − dz² is +0.02, with z along the axis of Vzz. These counts move charge from anions to cations, so they compare only between sites with like neighbours, and to about 0.03 electron. A positive imbalance makes Vzz more positive, but uneven p orbitals, which aren't counted, often outweigh it.", "The gradient at Au1 and Au2 is less sure than the known error says. Those of linear gold(I) were 11 to 38% too small, and those of square-planar gold(III) up to 1.9 mm/s off, most of all where the measured one is near zero.", "At La1, La2 and Zn, a coarser mesh of k-points may change the gradient by up to a quarter, or by 0.04 × 10²¹ V/m² where it is small.", "Where the asymmetry is near 1, Vzz's sign and axis say little."]}, "run_times": {"this_property": ["r²SCAN single point with electric field gradients (11 atoms, 960 k-points): 75 s on 4 vCPUs (Intel Xeon).", "r²SCAN single point with electric field gradients on a coarser k-mesh as a check (11 atoms, 432 k-points): 70 s on 4 vCPUs (Intel Xeon).", "r²SCAN single point (11 atoms, 432 k-points): 16 s on 16 vCPUs (AMD EPYC).", "Together these used 14 vCPU-minutes."]}}